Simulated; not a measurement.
{"property": "core-level binding energies and their shifts (XPS)", "molecule": "Zr(NEt2)4", "molecule_name": "tetrakis(diethylamido)zirconium", "structure_from": "One conformer of a single free molecule, which r²SCAN+rVV10 in our DFT code relaxed from the learned potential OrbMol's. Some such vapours are largely dimers, and some of these compounds may never have been made.", "series": ["Core levels of compounds of Zr, as free molecules, changing the ligands", "Core levels of the compounds M(NEt2)4, as free molecules, changing the central atom M"], "definition": "A binding energy is the energy that takes one electron out of that atom's core shell, with the other electrons relaxed and the nuclei held, as in the main line of an X-ray photoelectron spectrum (XPS). It counts from the vacuum level. A shift is this line less the other, so that a positive one is a higher binding energy. Its initial-state part is the change in the depth of the shell's Kohn–Sham level without a hole, and its final-state part is the rest, which is negative where the hole is better screened. Satellites, multiplets and vibrations are left out.", "method": "Plane-wave PAW DFT in VASP 6.6.1, in r²SCAN, HSE06, RPBE and PBEsol, all on that one structure, with a cutoff of 450 eV, real-space projectors, Gaussian smearing of 0.05 eV and a cube 20 Å wide, with the Coulomb kernel cut off. The PAW files are Zr_sv, C, N_GW and H. Each energy is the difference of two self-consistent total energies, with and without the hole (ΔSCF). The hole is spherical and has no spin, and the rest of the core is frozen. The runs have no spin. The electron leaves the molecule. With a hole the bands' fillings are held, with few or no empty bands, so VASP's warnings of too few bands and of their order are expected. The energy is minimised until a step gains under 3 meV, or for at most 40 steps (twice, if those still gain over 30), in PBEsol from the ground state's orbitals, and then in each other functional from the last one's. That aims at the state which grows out of the ground state, though where the hole pulls an empty level down, electrons can drift into it. Charges are Bader's, from critic2, and count the hole's own. They're only a rough guide to a shift, since a hole makes its atom's basin swell, and the border between two atoms of one element moves easily.", "scale": "The calculation gives only differences, so each functional is made to match one measured line of each element, which no shift depends on: Zr 3d5/2 at 178.8 eV from the Fermi level in zirconium (as given by the X-Ray Data Booklet), with HSE06 made to match r²SCAN on ZrCl4 gas instead; C 1s at 290.84 eV in CH4 gas (as given by Wang and Chong, 2025); N 1s at 405.52 eV in NH3 gas (as given by Jana and Herbert, 2023). ", "known_errors": "Our lab check was on free molecules. r²SCAN missed 90 measured shifts between two gases or two atoms of one by 0.14 eV on average, or 7% of their mean size (HSE06 by 0.16 eV, RPBE by 0.21 eV and PBEsol by 0.17 eV), and by 0.8 at most, and had the right sign in 86 of the 86 of 0.2 eV or more. That met our own marks. It didn't cover all of this molecule's elements. A transition metal's own line in a compound is less sure: r²SCAN missed 6 measured shifts of Ti, Cr, Fe and Co between gases by 0.45 eV on average, or 18% (HSE06 by 0.30 eV). The scale of Zr is set in a metallic crystal, and carries over to other materials less well. On such scales r²SCAN's binding energies of gases were off from measurements by -0.1 to +0.1 eV for Sn, -1.2 to -0.3 eV for Ti, -1.1 to -0.3 eV for Cr, +0.3 to +0.4 eV for Fe and +0.2 to +0.9 eV for Co (at most 0.3%), and no other element was tested. A distance between such a line and another element's has that error too, and shifts between like compounds should be surer. On the molecules by which we chose the PAW files, r²SCAN's shifts differed on average from those of all-electron PySCF, whose whole core relaxes, by 0.05 eV for Zr (2%; 4 molecules; 0.05 eV in the final-state part alone), 0.05 eV for C (1%; 10 molecules; 0.03 eV in the final-state part alone) and 0.04 eV for N (1%; 8 molecules; 0.02 eV in the final-state part alone). A line also depends on its structure: bonds 0.02 Å shorter moved one molecule's Hf 4f by 0.22 eV.", "lines": [{"line": "Zr 3d5/2", "atom": "Zr1", "which_is": "Zr bonded to 4 N", "atoms_like_it_with_itself": 1, "bond_lengths_ang": {"N": [2.06, 2.06, 2.06, 2.08]}, "binding_energy_eV": {"r²SCAN": 185.09, "HSE06": 185.09, "RPBE": 184.88, "PBEsol": 184.82}, "shifts": [{"from": "free ZrCl4's Zr bonded to 4 Cl", "eV": {"r²SCAN": -4.26, "HSE06": -4.26, "RPBE": -4.11, "PBEsol": -4.14}, "initial-state_part_in_r²SCAN_eV": -3.68, "final-state_part_in_r²SCAN_eV": -0.58}], "in_r²SCAN": {"bader_charge_without_and_with_the_hole_e": [2.34, 2.24]}}, {"line": "C 1s", "atom": "C2", "which_is": "C bonded to 3 H and C", "atoms_like_it_with_itself": 8, "bond_lengths_ang": {"H": [1.09, 1.09, 1.09], "C": [1.53]}, "binding_energy_eV": {"r²SCAN": 289.95, "HSE06": 289.97, "RPBE": 289.91, "PBEsol": 289.98}, "shifts": [{"from": "free CH4's C bonded to 4 H", "eV": {"r²SCAN": -0.89, "HSE06": -0.87, "RPBE": -0.93, "PBEsol": -0.86}, "initial-state_part_in_r²SCAN_eV": 0.09, "final-state_part_in_r²SCAN_eV": -0.98}], "in_r²SCAN": {"bader_charge_without_and_with_the_hole_e": [0.06, -1.06], "range_of_the_like_atoms'_initial-state_shifts_from_this_one_eV": [-0.08, 0.15]}}, {"line": "C 1s", "atom": "C3", "which_is": "C bonded to 2 H, N and C", "atoms_like_it_with_itself": 8, "bond_lengths_ang": {"H": [1.1, 1.1], "N": [1.45], "C": [1.52]}, "binding_energy_eV": {"r²SCAN": 290.69, "HSE06": 290.73, "RPBE": 290.6, "PBEsol": 290.7}, "shifts": [{"from": "free CH4's C bonded to 4 H", "eV": {"r²SCAN": -0.15, "HSE06": -0.11, "RPBE": -0.24, "PBEsol": -0.14}, "initial-state_part_in_r²SCAN_eV": 1.05, "final-state_part_in_r²SCAN_eV": -1.2}], "in_r²SCAN": {"bader_charge_without_and_with_the_hole_e": [0.42, -0.72], "range_of_the_like_atoms'_initial-state_shifts_from_this_one_eV": [-0.12, 0.33]}}, {"line": "N 1s", "atom": "N4", "which_is": "N bonded to 2 C and Zr", "atoms_like_it_with_itself": 4, "bond_lengths_ang": {"C": [1.45, 1.45], "Zr": [2.06]}, "binding_energy_eV": {"r²SCAN": 402.49, "HSE06": 402.56, "RPBE": 402.42, "PBEsol": 402.67}, "shifts": [{"from": "free NH3's N bonded to 3 H", "eV": {"r²SCAN": -3.03, "HSE06": -2.96, "RPBE": -3.1, "PBEsol": -2.85}, "initial-state_part_in_r²SCAN_eV": -0.53, "final-state_part_in_r²SCAN_eV": -2.5}], "in_r²SCAN": {"bader_charge_without_and_with_the_hole_e": [-1.31, -1.21], "range_of_the_like_atoms'_initial-state_shifts_from_this_one_eV": [-0.14, 0.05]}}], "agreement_of_the_functionals": {"shifts_whose_sign_they_agree_on": 4, "shifts_whose_sign_they_disagree_on": 0, "their_mean_span": "0.15 eV, or 7% of the shifts' mean size"}, "structure": {"about": "In Å. The atoms with lines are numbered.", "atoms": ["Zr1 0.00 0.00 0.00", "C2 0.70 -4.02 -0.45", "C3 -2.68 1.83 0.64", "N4 -1.43 1.15 0.93", "C 3.41 0.46 2.64", "C 2.61 1.19 1.56", "N 1.94 0.30 0.63", "C 2.80 -0.55 -0.17", "C 3.78 0.18 -1.09", "H 2.77 -0.24 3.19", "H 4.25 -0.10 2.22", "H 3.82 1.18 3.36", "H 1.85 1.81 2.04", "H 3.28 1.89 1.04", "H 3.36 -1.26 0.46", "H 2.16 -1.19 -0.80", "H 3.24 0.86 -1.75", "H 4.50 0.77 -0.52", "H 4.34 -0.53 -1.69", "C -2.59 -2.42 1.61", "C -1.90 -2.34 0.26", "N -0.49 -1.97 0.33", "C 0.39 -3.07 0.70", "H -3.64 -2.72 1.50", "H -2.57 -1.45 2.10", "H -2.10 -3.14 2.27", "H -2.02 -3.29 -0.28", "H -2.43 -1.59 -0.35", "H -0.04 -3.64 1.54", "H 1.32 -2.65 1.08", "H 1.20 -3.48 -1.26", "H -0.21 -4.47 -0.86", "H 1.35 -4.83 -0.12", "C -0.78 2.55 2.91", "C -1.08 1.17 2.34", "C -3.17 1.56 -0.77", "H -0.04 3.07 2.30", "H -1.68 3.16 2.94", "H -0.40 2.48 3.93", "H -1.86 0.69 2.95", "H -0.18 0.53 2.49", "H -2.58 2.91 0.78", "H -3.45 1.50 1.36", "H -3.35 0.49 -0.93", "H -4.10 2.09 -0.96", "H -2.43 1.87 -1.51", "C 0.62 2.63 -1.76", "C 0.30 1.49 -2.73", "N -0.15 0.29 -2.05", "C -0.69 -0.70 -2.96", "C 0.34 -1.34 -3.88", "H -0.26 2.90 -1.17", "H 0.95 3.51 -2.31", "H 1.42 2.34 -1.07", "H -0.48 1.83 -3.43", "H 1.19 1.30 -3.35", "H -1.49 -0.24 -3.58", "H -1.17 -1.49 -2.38", "H -0.11 -2.12 -4.50", "H 1.14 -1.80 -3.29", "H 0.80 -0.61 -4.55"]}, "run_times": ["the ground state of a molecule in VASP, in PBEsol and then RPBE and then r²SCAN and then HSE06 (61 atoms): 634 s on 16 vCPUs (AMD EPYC).", "a core hole of a molecule in VASP, in PBEsol and then RPBE and then r²SCAN and then HSE06, 4 runs (61 atoms): 609 to 789 s each on 16 vCPUs (AMD EPYC)."]}